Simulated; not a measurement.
{"formula": "Mg14MnSb", "space_group": "P-6m2", "property": "relaxed structure and formation energy", "method": {"name": "r²SCAN", "program": "dft", "known_error": "On magnetic metals in our tests, it missed measured formation enthalpies by 0.08 eV per atom and volumes by 2% on average. Its competing phases and elements may have used any of our builds. Put on one zero, their energies agreed within 0.13 meV per atom in nine of ten, but about one magnetic run in fifty ended in another state."}, "notes": ["A learned potential took the relaxation's first steps, and DFT finished it. No distortion of lower symmetry was looked for, except any that an order of spins or orbitals brings, so the crystal may be unstable against one.", "The values with spin–orbit coupling rest on a further run, with no atom moved and the spins started along c. All the others leave it out.", "The hull is built from a list of measured and predicted phases of these elements, in the same method. Most of those were relaxed by a learned potential and then loosely by DFT, which in a few left the potential's cell as it was.", "In our tests the cohesive energies of 22 transition metals missed by 0.4 eV per atom on average, and a compound carries its elements' errors in proportion.", "The states at the Fermi level are averaged over about 0.1 eV.", "A label such as Mg1 counts that element's sites, in the structure's order.", "The relaxed crystal is itself among the listed phases, one from the Materials Project.", "r²SCAN can give a metal moments that are too large, or that the real one lacks, and can choose the wrong order."], "values": {"formation_energy_eV_per_atom": -0.013, "energy_above_hull_meV_per_atom": 69, "cohesive_energy_eV_per_atom": 1.87, "band_gap_eV": 0.0, "states_at_fermi_level_per_eV_per_atom": 0.4, "unenhanced_sommerfeld_coefficient_mJ_per_K2_per_mol_of_atoms": 0.94, "density_g_per_cm3": 2.44, "volume_Å3_per_atom": 22.01, "magnetic_order": "antiferromagnetic", "kind_of_order_is_decided_in_this_method": true, "net_moment_μB_per_formula_unit": 0.0, "formation_energy_with_spin_orbit_eV_per_atom": -0.013, "band_gap_with_spin_orbit_eV": 0.0, "states_at_fermi_level_with_spin_orbit_per_eV_per_atom": 0.4, "dimensions_of_bonding": 3, "is_polar": false, "nearest_neighbours_Å": {"Mg–Mn": 3.08, "Mg–Mg": 3.09, "Mg–Sb": 3.16}, "neighbours": {"Mg1": "12 Mg (3 at 3.13, 3 at 3.14 and 6 at 3.16 Å) [anticuboctahedron]", "Mg2": "10 Mg at 3.09 to 3.16 Å and 2 Mn at 3.16 Å [anticuboctahedron]", "Mg3": "10 Mg at 3.14 to 3.19 Å and 2 Sb at 3.16 Å [anticuboctahedron]", "Mg4": "1 Mn at 3.08 Å, 10 Mg at 3.09 to 3.19 Å and 1 Sb at 3.18 Å [anticuboctahedron]", "Mn": "12 Mg (6 at 3.08 and 6 at 3.16 Å) [anticuboctahedron]", "Sb": "12 Mg (6 at 3.16 and 6 at 3.18 Å) [anticuboctahedron]"}, "lowest_mixture_of_other_formulas": [{"formula": "Mg", "share_of_atoms": 0.719}, {"formula": "Mg3Sb2", "space_group": "Ia-3", "share_of_atoms": 0.156, "formation_energy_eV_per_atom": -0.517, "structure_is_from": "the Materials Project"}, {"formula": "MgMn", "space_group": "Fd-3m", "share_of_atoms": 0.125, "formation_energy_eV_per_atom": -0.008, "structure_is_by_analogy": true}], "energy_above_that_mixture_meV_per_atom": 69}, "structure": {"cell": {"a": 6.311, "c": 10.209}, "sites": [["Mg", "2g", 0, 0, 0.2489], ["Mg", "3j", 0.8329, 0.1671, 0], ["Mg", "3k", 0.8338, 0.1662, 0.5], ["Mg", "6n", 0.4986, 0.5014, 0.2439], ["Mn", "1c", "1/3", "2/3", 0], ["Sb", "1d", "1/3", "2/3", 0.5]], "relaxed_in": "r²SCAN", "before_relaxation": {"source": "a calculated one from the Alexandria database", "space_group": "P-6m2", "cell": {"a": 6.347, "c": 10.168}, "sites": [["Mg", "2g", 0, 0, 0.2508], ["Mg", "3j", 0.8336, 0.1664, 0], ["Mg", "3k", 0.833, 0.167, 0.5], ["Mg", "6n", 0.4973, 0.5027, 0.2419], ["Mn", "1c", "1/3", "2/3", 0], ["Sb", "1d", "1/3", "2/3", 0.5]]}}, "notes_on_the_results": {"notes": ["The formation energy is relative to hcp Mg, antiferromagnetic δ-Mn (lower in r²SCAN than its usual form) and rhombohedral Sb.", "The Mg₃Sb₂ in the mixture lies 21 meV per atom below its usual form, which is in space group P-3m1 (COD 1539534).", "Another structure of this formula, one from the Materials Project in space group Amm2, lies 6 meV per atom above the crystal."]}, "run_times": {"relaxation_and_ground_state": ["The learned potential PET-OMat, first guess at the structure, which DFT may not use (16 atoms): 10 s on 4 vCPUs (AMD EPYC).", "r²SCAN single point, 2 runs (16 atoms, spin-polarised): 34 s (48 k-points) and 36 s (144 k-points, light settings) on 4 vCPUs (Intel Xeon).", "r²SCAN single point, 5 runs (spin-polarised): from 21 s (32 atoms, 72 k-points, light settings) to 1.9 min (32 atoms, 484 k-points) on 16 vCPUs, summing to 3.9 min.", "r²SCAN relaxation (16 atoms, 144 k-points, spin-polarised, 5 steps): 31 s on 16 vCPUs (Intel Xeon).", "r²SCAN single point (32 atoms, 484 k-points, spin-polarised): 7.5 min on 32 vCPUs (Intel Xeon).", "r²SCAN single point with band energies (32 atoms, 484 k-points, bands at 63 k-points, spin-polarised): 3.5 min on 16 vCPUs (Intel Xeon).", "r²SCAN single point with density of states (32 atoms, 50 k-points, 400-point k-mesh for the density of states, spin-polarised): 35 s on 16 vCPUs (AMD EPYC).", "r²SCAN+SOC single point with density of states (32 atoms, 50 k-points, 400-point k-mesh for the density of states): 5.0 min on 16 vCPUs (Intel Xeon).", "Together these used 7.7 vCPU-hours."]}}